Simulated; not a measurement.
{"formula": "Ni3Sb", "space_group": "Pmmn", "property": "electric field gradients and quadrupole couplings", "method": {"name": "r²SCAN", "program": "our DFT code", "known_error": "In our tests on 74 crystals, 83 quadrupole couplings of various elements lay typically 10% from the measured ones, and within 25% four times in five, though small ones can be far off."}, "notes": ["The gradients are for atoms at rest. Vzz is the tensor's principal value of largest size. A coupling is the size of eQVzz/h, for the isotope's tabulated quadrupole moment Q (Stone, IAEA, INDC(NDS)-0833, 2021). A site's number counts its element's sites in the structure's order.", "Spin–orbit coupling is left out, which can move the gradients at and beside Sb. In our tests it moved some heavy elements' by next to nothing, and Bi's in Bi₂Se₃ by over half.", "The remaining notes are on the crystal's structure and ground state.", "A real form can lie above another if it is made at high pressure or temperature. DFT can also misrank two forms, as r²SCAN puts rutile above anatase, and hcp Co above bcc."], "caution": "Some of these results are doubtful; see the notes after them.", "structure": {"origin_choice": 2, "cell": {"a": 4.244, "b": 5.274, "c": 4.479}, "sites": [["Ni", "2a", 0.25, 0.25, 0.1844], ["Ni", "4e", 0.25, 0.0005, 0.6727], ["Sb", "2b", 0.25, 0.75, 0.1787]], "relaxed_in": "r²SCAN", "starting_structure": "a measured one from the Crystallography Open Database"}, "values": {"sites": {"Ni1": {"Vzz_1e21_V_per_m2": -2.02, "asymmetry": 0.32, "isotope": "61Ni", "quadrupole_coupling_size_MHz": 7.93, "highest_NQR_line_MHz": 4.03}, "Ni2": {"Vzz_1e21_V_per_m2": 0.79, "asymmetry": 0.64, "isotope": "61Ni", "quadrupole_coupling_size_MHz": 3.08, "highest_NQR_line_MHz": 1.64}, "Sb": {"Vzz_1e21_V_per_m2": -1.23, "asymmetry": 0.81, "Vzz_axis": "along a", "isotope": "121Sb", "quadrupole_coupling_size_MHz": 16.1, "highest_NQR_line_MHz": 4.4}}}, "ground_state": {"method": "r²SCAN", "program": "our DFT code", "energy_above_hull_meV_per_atom": 27, "magnetic_order": "none"}, "notes_on_the_results": {"notes": ["By Löwdin's projections, Sb's p orbital along the axis of Vzz holds 1.25 electrons, and the two across it 1.23 each on average. These counts move charge from anions to cations, so they compare only between sites with like neighbours, and to about 0.03 electron. In our tests an imbalance of under 0.2 electron followed the gradient poorly.", "The gradient at Ni1 and Ni2 is less sure than the known error says. In our repeats of gradients over 0.3 × 10²¹ V/m² that passed our other checks, our DFT code's and VASP's sizes differed by over a quarter at 17 of 48 sites of Ni and 12 of 44 of Ir, against 4% of all others.", "At Ni1 and Ni2, a coarser mesh of k-points may change the gradient by up to a quarter, or by 0.04 × 10²¹ V/m² where it is small.", "Where the asymmetry is near 1, Vzz's sign and axis say little.", "The remaining notes are on the crystal's structure and ground state.", "Another structure of this formula, one built by analogy with a form of Pt₃Sb, in space group I4/mmm, lies 7 meV per atom below the crystal."]}, "run_times": {"this_property": ["Our DFT code, r²SCAN single point with electric field gradients, 2 runs (8 atoms): 17 s (1,872 k-points) and 27 s (3,718 k-points) on 16 vCPUs (AMD EPYC).", "Our DFT code, r²SCAN single point (8 atoms, 882 k-points): 42 s on 4 vCPUs (AMD EPYC).", "Together these used 15 vCPU-minutes."]}}